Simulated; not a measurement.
{"formula": "Sr2Ca6Pd", "space_group": "Fm-3m", "property": "magnetic ground state among collinear orders", "method": {"name": "r²SCAN", "program": "dft", "known_error": "On metals with no moment on V to Ni or in an f shell in our tests, it told rightly whether a magnet has a net moment or is an antiferromagnet in 4 of 7, gave moments to 7 of 18 that have no magnetic order, and made weak magnets' moments several times too large. Its competing phases and elements may have used any of our builds. Put on one zero, their energies agreed within 0.13 meV per atom in nine of ten, but about one magnetic run in fifty ended in another state."}, "notes": ["The moments are spins alone, and a site's is that within a sphere whose radius is about 0.4 of its atom's shortest bond.", "r²SCAN can give a metal moments that are too large, or that the real one lacks, and can choose the wrong order."], "caution": "Some of these results are doubtful; see the notes after them.", "values": {"magnetic_order": "ferromagnetic", "kind_of_order_is_decided_in_this_method": true, "net_moment_μB_per_formula_unit": 1.26, "magnetisation_T": 0.039, "site_moments_μB": {"Sr": 0.09, "Pd": 0.04}, "spin_polarisation_at_fermi_level_percent": -6, "list_of_orders": [{"order": "parallel spins", "energy_meV_per_magnetic_atom": 0}, {"order": "no moments", "energy_meV_per_magnetic_atom": 27}]}, "structure": {"cell": {"a": 11.473}, "sites": [["Sr", "8c", 0.25, 0.25, 0.25], ["Ca", "24e", 0.2486, 0, 0], ["Pd", "4a", 0, 0, 0]], "relaxed_in": "r²SCAN", "starting_structure": "a calculated one from the Alexandria database"}, "ground_state": {"method": "r²SCAN", "program": "dft", "energy_above_hull_meV_per_atom": 15}, "notes_on_the_results": {"notes": ["By their coarse meshes of k-points, the list's energies can be several meV off.", "The polarisation is averaged over about 0.1 eV, and is negative since it favours the minority spin.", "This is the lowest state found from four collinear starts. The list's distances and energies, per Sr, are from rougher runs with fewer k-points, on the structure relaxed from parallel spins. With the full k-points, and relaxed only where that promised a gain, the best other state lies 23 meV per Sr higher. Most of the moment lies outside the spheres of the atoms that count as magnetic, so these energies aren't couplings between those atoms' spins."]}}